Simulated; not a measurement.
{"formula": "Sc2CoCu", "space_group": "Fm-3m", "property": "magnetic ground state among collinear orders", "method": {"name": "r²SCAN", "program": "dft", "known_error": "On metals of V to Ni other than oxides and halides in our tests, it told rightly whether a magnet has a net moment or is an antiferromagnet in 82 of 96, made strong magnets' net moments 14% too large on average, and gave moments to 13 of 22 that have no magnetic order. Its competing phases and elements may have used any of our builds. Put on one zero, their energies agreed within 0.13 meV per atom in nine of ten, but about one magnetic run in fifty ended in another state."}, "notes": ["The moments are spins alone, and a site's is that within a sphere whose radius is about 0.4 of its atom's shortest bond.", "r²SCAN puts the magnetic metals Cr, Fe and Co too low in energy beside many of their compounds, so one that has been made can seem unstable, most of all where that element is among its competing phases.", "Plain r²SCAN's moments in the antiferromagnetic metals that we tested were about right where the measured ones are large, but 1 to 2 μB too high where those are about 2 μB or less. Plain r²SCAN also gives moments, small or large, to many metals that have no magnetic order."], "caution": "Some of these results are doubtful; see the notes after them.", "structure": {"cell": {"a": 6.393}, "sites": [["Sc", "8c", 0.25, 0.25, 0.25], ["Co", "4a", 0, 0, 0], ["Cu", "4b", 0.5, 0.5, 0.5]], "relaxed_in": "r²SCAN", "starting_structure": "a calculated one from the Materials Project"}, "values": {"magnetic_order": "antiferromagnetic", "kind_of_order_is_decided_in_this_method": true, "net_moment_μB_per_formula_unit": 0.0, "site_moments_μB": {"Co": [1.35, -1.35]}, "list_of_orders": [{"order": "spins opposed in 2/3 of the Co–Co pairs at 4.51 Å and none at 6.38 Å", "energy_meV_per_magnetic_atom": -3.8}, {"order": "the ground state's order (spins opposed in 2/3 of the Co–Co pairs at 4.51 Å and 1/3 at 6.38 Å)", "energy_meV_per_magnetic_atom": -1.8}, {"order": "parallel spins", "energy_meV_per_magnetic_atom": 0}, {"order": "spins opposed in half of the Co–Co pairs at 4.51 Å and all at 6.38 Å", "energy_meV_per_magnetic_atom": 61}]}, "ground_state": {"method": "r²SCAN", "program": "dft", "energy_above_hull_meV_per_atom": 40}, "notes_on_the_results": {"notes": ["By their coarse meshes of k-points, the list's energies can be several meV off.", "The crystal lies 40 meV per atom above another structure of this formula, one from Alexandria in space group P4/mmm.", "Spins are opposed in 2/3 of the Co–Co pairs at 4.52 Å and in 1/3 at 6.39 Å.", "This is the lowest state found from five collinear starts. The list's distances and energies, per Co, are from rougher runs with fewer k-points, on the structure relaxed from parallel spins. With the two compared states relaxed and with the full k-points, this state lies 8.9 meV per Co below the state whose large Co spins are parallel. The order that is lowest in the list ends 11.4 meV per Co above this one. The list leaves out the state without moments, which lies at +142.", "In its magnetic order, a distortion strains the crystal by up to 1.9%, which is averaged out in the structure that is given."]}}